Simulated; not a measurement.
{"material": "amorphous Hf₂Si₂O₅N₂", "defect": "Si in place of O", "method": "These results are calculated by density functional theory, in the hybrid HSE06 unless a key names another functional. The film is modelled by 6 periodic cells, with no surface, which were chosen from 12 for a low energy, a wide gap and few dangling bonds. First the learned potential PET-MAD-S 1.6 quenched them from the melt at about 70 K/ps, with springs to keep hot anions from pairing. r²SCAN then aged each by keeping whichever of over 100 local disturbances lowered it, and r²SCAN+rVV10 relaxed it to zero stress. Plain r²SCAN then relaxed its atoms once more. Each site is a random O atom of a cell. The film only relaxes about the defect, and isn't melted or annealed with it, so an impurity that was there during growth may be bonded otherwise. Our plane-wave PAW DFT code relaxed each charge at fixed volume and spin, first in r²SCAN (500 eV) from distorted starts and from the neighbouring charges' structures, and then in HSE06 (450 eV) from the best of those, at Γ. Spin–orbit coupling and zero-point motion are left out. Charged cells have Kumagai and Oba's correction, and vertical levels that of Gake et al., both in our own code, with the film's dielectric constants from perturbation theory in r²SCAN, at Γ in one to three of its cells.", "known_error": "In our tests, mostly on vacancies, H and main-group guests in oxides and nitrides, a site's thermodynamic level in HSE06 moved by 0.05 eV in VASP at the same structures (root mean square), by 0.2 in a cell four times as large, and by 0.2 with 60% more starts, which moved a mean of six sites by 0.1. Most hardly moved, and a few by 1 eV or more. Those starts moved HSE06's vertical levels by 0.4 eV, and formation energies in both HSE06 and r²SCAN by 0.2, apart from two sites in Si₃N₄. Where we compared them, HSE06's gaps of such cells lay from about 1.5 eV under measured ones (SiO₂ and AlN) to about 1 over (Nb₂O₅), so whether a level near an edge is in a real film's gap isn't settled.", "check_against_measurements": "We found no measured level of an identified defect in an amorphous nitride. In HSE06, eleven vertical levels in amorphous oxides were 0.9 eV from measured absorption, photoemission and detrapping energies (root mean square), which misses our bar of 0.6, though an absorption also has the attraction that these leave out. The error in a change was 1.2 eV, against 2.1 for predicting none. HSE06's thermodynamic levels in two silicate glasses failed against redox potentials in melts: under 80% of pairs were in order, and changes were worse than predicting none. A melt compensates each charge and these cells don't, and the errors follow the defect's charge, by about 1 eV for each unit.", "definitions": "A level is the Fermi level at which two relaxed charges are equal in energy, whatever barrier lies between them. A vertical level keeps the atoms of its first charge, and has no attraction between electron and hole. Each method's edges are its own highest filled and lowest empty levels of the same cell with nothing added. They can be tail states, and they and the film's own traps can lie on the miscoordinated atoms that a fast quench leaves. U is the level at which a charge gains an electron less that at which it loses one. It is given only at sites where every carrier is on or beside the defect, so its mean needn't be the difference of the mean levels. A carrier counts as spread if under about half of it lies in a sphere of 15 atoms' volume. So small a cell can't hold a shallow, hydrogen-like state. A state with no unpaired electron is spin-restricted. Each method has its own state of each charge, which is the lowest that it found, except that one with a spread carrier has to be 0.7 eV lower to count, and one with a carrier trapped elsewhere 0.5 eV. Charges that weren't tried can be lower, as the film itself can trap further carriers. A bond is any contact within 0.45 Å of the covalent radii's sum that no third atom bridges at over 80°. Formation energies have the Fermi level at the method's own valence edge, and exchange atoms with Si and O₂ molecules. They leave out what the glass itself gained, where undoing the defect shows a gain. An atom's spin or share is that in its Voronoi cell.", "charges_tried": ["+2", "+1", "0", "−1", "−2"], "site": "1 of 6", "place_angstrom": [4.36, 6.35, 4.48], "bonds_of_the_O_that_was_there_in_r2scan": "Si at 1.64, Si at 1.65 Å", "the_host_cells_atoms_by_number_of_bonds_in_r2scan": {"Hf": {"5": 2, "6": 12, "7": 4, "8": 2}, "N": {"3": 13, "4": 7}, "O": {"2": 14, "3": 32, "4": 4}, "Si": {"4": 19, "5": 1}}, "structure_before_relaxing_made_from_the_r2scan_host": {"lattice_angstrom": [[10.863, -0.011, -0.057], [-0.015, 11.334, -0.1], [-0.055, -0.101, 10.907]], "positions_angstrom": {"Hf1": [5.56, 5.99, 1.09], "Hf2": [10.49, 3.2, 0.88], "Hf3": [9.52, 10.22, 4.13], "Hf4": [1.74, 9.05, 3.22], "Hf5": [0.62, 1.36, 3.34], "Hf6": [0.44, 8.53, 8.6], "Hf7": [5.23, 2.88, 7.37], "Hf8": [8.93, 10.75, 7.78], "Hf9": [5.59, 2.89, 0.11], "Hf10": [8.07, 7.49, 9.51], "Hf11": [2.62, 6.98, -0.05], "Hf12": [9.38, 11.02, 0.49], "Hf13": [0.85, 6.94, 5.87], "Hf14": [4.26, 0.03, 8.98], "Hf15": [10.67, 5.39, 9.51], "Hf16": [6.47, 11.1, 5.69], "Hf17": [3.27, 2.99, 2.27], "Hf18": [4.59, 8.29, 8.82], "Hf19": [2.56, 3.46, 9.36], "Hf20": [7.2, 9.18, 2.26], "N21": [7.0, 2.75, 9.11], "N22": [5.1, 4.14, 2.03], "N23": [2.23, 5.58, 9.17], "N24": [4.67, 9.85, 10.13], "N25": [9.68, 6.85, 2.06], "N26": [2.04, 5.26, 6.29], "N27": [10.22, 7.36, 10.27], "N28": [6.91, 11.38, 7.78], "N29": [9.02, 3.53, 5.25], "N30": [5.99, 0.71, 10.44], "N31": [1.25, 2.93, 7.61], "N32": [9.37, 4.76, 0.18], "N33": [6.93, 4.03, 6.92], "N34": [4.03, 9.88, 7.51], "N35": [10.29, 5.86, 4.64], "N36": [5.71, 10.43, 1.79], "N37": [9.92, 0.91, 4.51], "N38": [3.99, 7.01, 7.16], "N39": [10.77, 8.49, 4.27], "N40": [1.44, 8.73, 6.78], "O41": [5.97, 8.06, 5.44], "O42": [4.52, 6.98, 10.51], "O43": [7.49, 5.12, 2.25], "O44": [2.63, 1.54, 3.88], "O45": [8.59, 0.45, 9.8], "O46": [7.48, 9.78, 0.13], "O47": [3.98, 4.35, 7.9], "O48": [6.58, 3.48, 4.19], "O49": [6.21, 7.43, 2.85], "O50": [7.31, 10.29, 3.91], "O51": [8.21, 5.63, 8.79], "O52": [10.8, 1.52, 9.41], "O53": [7.52, 6.92, 0.5], "O54": [7.28, 5.79, 4.95], "O55": [7.12, 2.6, 1.53], "O56": [4.32, 2.18, 9.01], "O57": [5.87, 4.69, 10.51], "O58": [2.36, 0.46, 9.53], "O59": [0.76, 3.68, 10.27], "O60": [2.21, 8.35, 9.6], "O61": [2.5, 11.21, 5.72], "O62": [3.27, 2.7, 5.91], "O63": [0.99, 5.91, 0.66], "O64": [4.84, 1.06, 6.47], "O65": [6.5, 8.06, 8.6], "O66": [8.31, 7.91, 4.08], "O67": [3.19, 10.23, 2.58], "O68": [10.83, 6.69, 7.71], "O69": [9.93, 1.3, 1.49], "O70": [3.46, 3.32, 0.24], "O71": [1.38, 2.49, 1.76], "O72": [0.21, 10.65, 8.16], "O73": [9.12, 9.87, 2.11], "O74": [4.37, 1.33, 1.89], "O75": [9.16, 8.94, 8.51], "O76": [7.44, 1.4, 5.53], "O77": [3.6, 6.52, 1.88], "O78": [3.47, 8.83, 5.09], "O79": [0.75, 3.29, 4.92], "O80": [4.76, 11.59, 4.2], "O81": [8.56, 10.22, 5.97], "O82": [10.22, 3.71, 2.81], "O83": [2.68, 4.52, 3.42], "O84": [9.56, 3.7, 8.35], "O85": [0.22, 10.55, 10.66], "O86": [1.2, 8.28, 1.44], "O87": [1.98, 7.05, 3.89], "O88": [0.59, 10.74, 3.11], "O89": [9.6, 1.49, 7.09], "Si90": [9.81, 7.2, 3.74], "Si91": [3.15, 6.04, 3.4], "Si92": [1.84, 3.57, 6.14], "Si93": [4.4, 7.53, 5.61], "Si94": [0.8, 0.15, 9.53], "Si95": [2.78, 9.71, 6.39], "Si96": [9.0, 1.84, 5.51], "Si97": [4.45, 11.24, 2.57], "Si98": [10.89, 7.21, 0.93], "Si99": [6.84, 7.2, 4.36], "Si100": [6.62, 3.7, 2.58], "Si101": [10.59, 2.44, 8.05], "Si102": [8.58, 5.79, 1.21], "Si103": [3.05, 5.69, 7.61], "Si104": [5.96, 10.59, 0.13], "Si105": [7.14, 1.05, 9.25], "Si106": [7.87, 4.06, 8.36], "Si107": [10.3, 4.21, 4.35], "Si108": [3.53, 1.07, 5.26], "Si109": [7.45, 4.24, 5.35], "Si110": [4.36, 6.35, 4.48]}}, "gap_in_hse06_ev": 4.63, "gap_in_r2scan_ev": 3.72, "levels": [{"charges": "+2/+1", "above_valence_edge_in_hse06_ev": 3.55, "below_conduction_edge_in_hse06_ev": 1.08, "above_valence_edge_in_r2scan_ev": 2.81}, {"charges": "+1/0", "above_valence_edge_in_hse06_ev": 1.64, "below_conduction_edge_in_hse06_ev": 3.0, "above_valence_edge_in_r2scan_ev": 1.11}, {"charges": "0/−1", "above_valence_edge_in_hse06_ev": 3.53, "below_conduction_edge_in_hse06_ev": 1.11, "above_valence_edge_in_r2scan_ev": 2.8}, {"charges": "−1/−2", "above_valence_edge_in_hse06_ev": 2.78, "below_conduction_edge_in_hse06_ev": 1.85, "above_valence_edge_in_r2scan_ev": 2.26}, {"charges": "+2/0", "above_valence_edge_in_hse06_ev": 2.6, "below_conduction_edge_in_hse06_ev": 2.04, "above_valence_edge_in_r2scan_ev": 1.96}, {"charges": "0/−2", "above_valence_edge_in_hse06_ev": 3.15, "below_conduction_edge_in_hse06_ev": 1.48, "above_valence_edge_in_r2scan_ev": 2.53}], "vertical_levels": [{"from_charge": "+1", "to_charge": "+2", "above_valence_edge_in_hse06_ev": -0.17, "below_conduction_edge_in_hse06_ev": 4.8, "notes_on_hse06": ["Here it lies within the valence band."]}, {"from_charge": "+1", "to_charge": "0", "above_valence_edge_in_hse06_ev": 2.91, "below_conduction_edge_in_hse06_ev": 1.72}, {"from_charge": "0", "to_charge": "+1", "above_valence_edge_in_hse06_ev": 0.21, "below_conduction_edge_in_hse06_ev": 4.43}, {"from_charge": "−1", "to_charge": "0", "above_valence_edge_in_hse06_ev": 1.54, "below_conduction_edge_in_hse06_ev": 3.1}, {"from_charge": "−1", "to_charge": "−2", "above_valence_edge_in_hse06_ev": 4.13, "below_conduction_edge_in_hse06_ev": 0.5}, {"from_charge": "−2", "to_charge": "−1", "above_valence_edge_in_hse06_ev": 1.61, "below_conduction_edge_in_hse06_ev": 3.02}], "u_by_charge_in_hse06_ev": {"+1": -1.92, "0": 1.89, "−1": -0.75}, "states_in_hse06": [{"charge": "+2", "unpaired_electrons": 0, "carriers": "on or beside the defect", "lowest_of_the_charges_tried_at_fermi_levels": "below 2.60 eV", "formation_energy_in_r2scan_ev": 3.54, "correction_included_in_hse06_ev": 0.72, "bonds_of_the_added_Si": "O at 1.81, N at 1.91, Si at 2.40 Å", "new_bonds_between_anions": ["N26–Si110 at 1.91 Å", "O83–Si110 at 1.81 Å"], "other_minima": [{"uncorrected_energy_over_this_in_hse06_ev": 0.12, "unpaired_electrons": 0}], "unpaired_electrons_tried_in_either_method": [0, 2], "starts": {"HSE06": 2, "r²SCAN": 15}, "largest_force_ev_per_angstrom": 0.024, "relaxed_positions_of_atoms_that_moved_over_0.15_angstrom": {"Hf2": [10.55, 3.39, 1.01], "Hf10": [7.95, 7.41, 9.39], "Hf11": [2.52, 7.04, -0.19], "Hf12": [9.34, 11.19, 0.56], "Hf15": [10.69, 5.26, 9.28], "N21": [6.86, 2.74, 9.02], "N25": [9.62, 6.99, 2.05], "N26": [2.29, 5.15, 6.16], "N27": [10.95, 7.06, 10.32], "N29": [9.05, 3.55, 5.4], "N31": [1.01, 3.2, 7.72], "N32": [9.49, 4.97, 0.16], "O41": [5.84, 7.87, 5.37], "O47": [3.96, 4.36, 8.06], "O48": [6.79, 3.38, 4.04], "O54": [7.26, 5.72, 4.81], "O55": [7.2, 2.66, 1.37], "O59": [0.8, 3.79, 10.38], "O60": [2.36, 8.43, 9.47], "O62": [2.98, 2.46, 6.14], "O63": [1.17, 5.75, 1.61], "O65": [6.48, 7.98, 8.45], "O69": [10.07, 1.45, 1.55], "O71": [1.42, 2.77, 1.95], "O72": [0.18, 10.58, 8.3], "O73": [9.11, 10.01, 2.17], "O75": [9.23, 8.8, 8.69], "O77": [3.54, 6.49, 1.68], "O82": [10.06, 3.83, 2.88], "O83": [2.91, 4.71, 3.55], "O84": [9.41, 3.55, 8.48], "O85": [0.16, 10.61, 10.8], "Si91": [2.39, 6.01, 2.7], "Si92": [1.71, 3.5, 6.22], "Si93": [4.26, 7.37, 5.55], "Si98": [11.02, 7.07, 1.1], "Si110": [3.84, 5.06, 5.05]}}, {"charge": "+1", "unpaired_electrons": 1, "carriers": "on or beside the defect", "formation_energy_in_r2scan_ev": 6.35, "correction_included_in_hse06_ev": 0.24, "bonds_of_the_added_Si": "N at 1.88, Si at 2.25, Si at 2.30 Å", "new_bonds_between_anions": ["N26–Si110 at 1.88 Å"], "atoms_with_most_spin": [{"atom": "Si110", "spin": 0.61}], "unpaired_electrons_tried_in_either_method": [1, 3], "starts": {"HSE06": 2, "r²SCAN": 13}, "largest_force_ev_per_angstrom": 0.013, "relaxed_positions_of_atoms_that_moved_over_0.15_angstrom": {"Hf13": [0.93, 7.05, 5.79], "Hf14": [4.04, 0.06, 9.29], "Hf18": [4.62, 8.41, 8.98], "N24": [4.53, 9.86, 10.39], "N26": [2.43, 5.26, 6.18], "N34": [3.88, 10.02, 7.75], "N38": [4.0, 7.1, 7.45], "O41": [6.1, 7.95, 5.63], "O49": [6.16, 7.4, 3.01], "O58": [2.19, 0.72, 9.73], "O64": [4.92, 1.12, 6.35], "O65": [6.52, 8.27, 8.66], "O68": [10.97, 6.66, 7.61], "O69": [9.8, 1.36, 1.51], "O71": [1.36, 2.25, 1.61], "O74": [4.3, 1.27, 1.77], "O78": [3.71, 8.87, 5.33], "O83": [2.1, 4.56, 2.73], "O85": [0.12, 10.64, 10.75], "Si91": [2.9, 5.87, 3.12], "Si93": [4.52, 7.54, 5.89], "Si94": [0.69, 0.22, 9.63], "Si103": [3.15, 5.71, 7.77], "Si110": [3.94, 5.47, 5.07]}}, {"charge": "0", "unpaired_electrons": 0, "carriers": "on or beside the defect", "lowest_of_the_charges_tried_at_fermi_levels": "above 2.60 eV and below 3.15 eV", "formation_energy_in_r2scan_ev": 7.45, "bonds_of_the_added_Si": "N at 2.01, Si at 2.30, Si at 2.32, Hf at 3.04 Å", "new_bonds_between_anions": ["N26–Si110 at 2.01 Å"], "unpaired_electrons_tried_in_either_method": [0, 2], "starts": {"HSE06": 1, "r²SCAN": 19}, "largest_force_ev_per_angstrom": 0.019, "relaxed_positions_of_atoms_that_moved_over_0.15_angstrom": {"Hf7": [5.06, 3.06, 7.04], "Hf9": [5.75, 2.91, 0.1], "Hf14": [4.14, 0.13, 9.1], "Hf17": [3.23, 2.9, 2.11], "Hf18": [4.6, 8.42, 8.95], "N21": [7.17, 2.77, 9.33], "N24": [4.55, 9.94, 10.27], "N26": [2.36, 5.25, 6.21], "N31": [1.16, 3.07, 7.64], "N34": [3.95, 10.01, 7.62], "N38": [3.9, 7.15, 7.41], "O41": [6.02, 7.99, 5.59], "O47": [3.97, 4.42, 8.09], "O49": [6.17, 7.4, 3.0], "O56": [4.31, 2.17, 8.7], "O58": [2.25, 0.72, 9.59], "O62": [3.13, 2.59, 5.97], "O64": [4.92, 1.17, 6.22], "O65": [6.49, 8.22, 8.66], "O70": [3.6, 3.18, 0.14], "O71": [1.37, 2.24, 1.6], "O76": [7.52, 1.4, 5.37], "O78": [3.57, 8.77, 5.23], "O83": [2.19, 4.5, 2.77], "Si91": [2.98, 5.81, 3.23], "Si93": [4.44, 7.46, 5.82], "Si103": [3.06, 5.75, 7.78], "Si110": [4.08, 5.26, 5.17]}}, {"charge": "−1", "unpaired_electrons": 1, "carriers": "on or beside the defect", "formation_energy_in_r2scan_ev": 10.25, "correction_included_in_hse06_ev": 0.01, "bonds_of_the_added_Si": "Si at 2.28, Si at 2.29, Hf at 3.18 Å", "atoms_with_most_spin": [{"atom": "Si110", "spin": 0.46}, {"atom": "Si99", "spin": 0.13, "from_the_added_atom_angstrom": 2.8, "bonds": "O at 1.63, O at 1.67, O at 1.69, O at 1.72 Å"}], "unpaired_electrons_tried_in_either_method": [1], "starts": {"HSE06": 1, "r²SCAN": 13}, "largest_force_ev_per_angstrom": 0.032, "relaxed_positions_of_atoms_that_moved_over_0.15_angstrom": {"Hf7": [5.05, 3.08, 7.0], "Hf9": [5.76, 2.92, 0.1], "Hf17": [3.24, 2.9, 2.12], "N21": [7.24, 2.76, 9.38], "N33": [6.98, 3.89, 6.98], "N38": [3.89, 7.14, 7.32], "O54": [7.52, 5.83, 5.13], "O56": [4.37, 2.22, 8.71], "O58": [2.32, 0.63, 9.53], "O64": [4.89, 1.16, 6.26], "O70": [3.59, 3.19, 0.13], "O71": [1.37, 2.27, 1.61], "O82": [10.28, 3.58, 2.81], "O83": [2.28, 4.48, 2.93], "Si91": [3.03, 5.85, 3.28], "Si99": [6.74, 7.09, 4.44], "Si110": [4.6, 5.41, 4.88]}}, {"charge": "−2", "unpaired_electrons": 0, "lowest_of_the_charges_tried_at_fermi_levels": "above 3.15 eV", "formation_energy_in_r2scan_ev": 12.51, "correction_included_in_hse06_ev": 0.32, "bonds_of_the_added_Si": "Si at 2.26, Si at 2.27, Si at 2.38, Hf at 3.20 Å", "unpaired_electrons_tried_in_either_method": [0], "starts": {"HSE06": 1, "r²SCAN": 8}, "largest_force_ev_per_angstrom": 0.052, "relaxed_positions_of_atoms_that_moved_over_0.15_angstrom": {"Hf7": [5.05, 3.14, 6.94], "Hf9": [5.79, 2.96, 0.11], "Hf17": [3.26, 2.91, 2.11], "N21": [7.29, 2.76, 9.41], "N33": [7.0, 3.87, 6.99], "N38": [3.83, 7.18, 7.32], "O48": [6.78, 3.55, 4.22], "O49": [6.09, 7.48, 2.74], "O54": [7.63, 5.87, 5.26], "O56": [4.37, 2.24, 8.66], "O58": [2.34, 0.63, 9.52], "O64": [4.9, 1.19, 6.23], "O66": [8.14, 7.76, 3.93], "O70": [3.61, 3.19, 0.12], "O71": [1.38, 2.27, 1.62], "O74": [4.29, 1.2, 1.86], "O80": [4.71, 11.44, 4.15], "O82": [10.28, 3.55, 2.81], "O83": [2.33, 4.46, 2.99], "Si91": [3.08, 5.86, 3.31], "Si99": [6.61, 6.93, 4.38], "Si109": [7.6, 4.28, 5.46], "Si110": [4.76, 5.49, 4.79]}}]}